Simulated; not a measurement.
{"step": "cyclo[C(O)CCH2CHCHCHCHCH]* → cyclo[C(O)CCH2CHCHCCHCH]* + H*", "face": "Rh(100)", "about": "Part of a network of reactions for the thermal atomic layer deposition of Rh on itself. The slab was cut from the crystal at rev-vdW-DF2's lattice (a = 3.811 Å), and is 7.6 Å thick, with its lowest 60% of atoms held. In rev-vdW-DF2 its surface energy is 14% above that of the lowest face that was tried, (111). In rev-vdW-DF2's tests of this slab with Cl, CO and an adatom, a finer k-mesh than the energies' moved an energy of adsorption by up to 0.01 eV (0.6%), a wider cell (where the site was the same) by 0.007 eV (0.4%), and more held layers by 0.02 eV (1.1%), where the percentages are of those energies' mean size.", "method": "Plane-wave PAW DFT in our DFT code. rev-vdW-DF2 made the structures and vibrations, from starts that learned potentials proposed, and r²SCAN+rVV10, optB88-vdW and RPBE are single points on those structures. optB88-vdW is close kin to rev-vdW-DF2, so their agreement shows little, and RPBE has no dispersion, so it binds large fragments too weakly. A star marks what is adsorbed. Each fragment is alone in its cell on a clean face, where a film that grows is crowded and rough. Energies are electronic, with no zero-point energy unless they say so. The slab is Rh80, with its lowest 48 atoms held, in a cell of 1.16 nm² by 25 Å, with a dipole correction. Its k-mesh is 2×2 shifted for structures and 3×3 for energies, which are extrapolated from a Gaussian smearing of 0.2 eV. Each energy had a search for lower electronic states. rev-vdW-DF2's also tested for a magnet, and the other methods have spin only where it found one. Wavenumbers are with the slab held still, so by the reduced mass the stretch of a bond to one of its atoms is too low, by up to about half where that atom is much the lighter. Reactants and products are each at their lowest found, and apart, from runs that aren't among those timed here. Atoms count as bonded within 1.22 times the sum of their covalent radii plus 0.1 Å, and hollows of different stacking aren't told apart.", "search": "The learned potential PET-MAD began 18 scans and 40 guesses with the bonds half made, and refined the lowest, which it also tried at 24 other places. Another learned potential climbed from 32 copies of the lowest tops. DFT tried 2 of the lowest paths, and a lower one may exist. Moves between sites and conformers are taken to be faster than the step. One calculator jumped between all these structures, which is the likely cause of any warning on its trajectory's energy.", "known_errors": ["Against 15 barriers of small molecules on Ru, Rh, Ir and NiAl, derived from measurements (three are those of functionals that match molecular beams, one of them RPBE), the mean absolute error was 0.41 eV (46% of the mean size) in rev-vdW-DF2, 0.50 (55%) in r²SCAN+rVV10, 0.35 (39%) in optB88-vdW and 0.16 (18%) in RPBE. On average rev-vdW-DF2 put the 7 from the gas 0.56 eV (77%) too low, the 5 splittings on the surface 0.29 eV (31%) too low and the 3 recombinations 0.28 eV (22%) too high. In rev-vdW-DF2, 29 differences between them of over 0.2 eV (0.87 on average) were 58% off, and 86% had the right sign. So rev-vdW-DF2 missed our pass mark (0.2 eV and 25%, with differences under 50% off and 85% right in sign). RPBE met it. Trends between faces are barely tested. No measured case had a halogen, a precursor or a large ligand, or was on Mo or a silicide.", "A random 162 steps were searched again on PET-MAD alone, about three times as hard and from another seed. In rev-vdW-DF2 its top was over 0.1 eV lower (about 14% of a typical barrier) in 24, and that much higher in 11. Only 10 of the lower ones were converged saddles that lead to the products, and those were at most 0.5 eV lower.", "As a test of the program alone, VASP made r²SCAN+rVV10 single points on the same structures for 1099 steps of smaller fragments without spin. Its barriers differed from our DFT code's by a mean 0.004 eV (0.6% of their mean size), and by at most 0.03."], "outcome": "The top is a saddle that was converged on DFT's forces, with a negative curvature along its mode. DFT relaxations from its two sides gave the structures before and after it. Those could stop at 0.05 eV/Å, so either may be a shelf and no true minimum.", "top_above_the_reactants_eV": {"rev-vdW-DF2": 0.52, "r²SCAN+rVV10": 0.49, "optB88-vdW": 0.52, "RPBE": 0.55, "range": "0.06 eV, 12% of their mean size (0.03 eV without RPBE)"}, "reaction_energy_eV": {"rev-vdW-DF2": -0.18, "r²SCAN+rVV10": -0.25, "optB88-vdW": -0.17, "RPBE": -0.1, "range": "0.15 eV, 86% of their mean size (0.08 eV without RPBE)", "signs": "agree"}, "rates": {"about": "By transition-state theory, at kT/h over the highest in free energy of the top and the two sides, with no tunnelling, diffusion or count of equivalent paths. Where two fragments meet, a constant is per site, and is to be multiplied by both coverages. The adsorbate's atoms vibrate harmonically on a rigid slab, with imaginary modes and those under 50 cm⁻¹ raised to that, which understates the entropy of what is loosely bound.", "°C": [200, 300, 400], "forward": {"rev-vdW-DF2_zero_point_change_to_the_top_eV": -0.13, "rev-vdW-DF2_prefactor_over_the_top_at_300_°C_per_s": "5.1e+12", "log10_rate_constant_per_s": {"rev-vdW-DF2": [8.5, 9.3, 9.9], "r²SCAN+rVV10": [8.8, 9.5, 10.1], "optB88-vdW": [8.4, 9.2, 9.8], "RPBE": [8.1, 9.0, 9.6], "range": [0.7, 0.5, 0.5], "range_without_RPBE": [0.4, 0.3, 0.3]}}, "backward": {"rev-vdW-DF2_zero_point_change_to_the_top_eV": 0.01, "rev-vdW-DF2_prefactor_over_the_top_at_300_°C_per_s": "6.3e+12", "log10_rate_constant_per_s": {"rev-vdW-DF2": [5.2, 6.6, 7.5], "r²SCAN+rVV10": [4.7, 6.2, 7.2], "optB88-vdW": [5.3, 6.6, 7.6], "RPBE": [5.7, 6.9, 7.8], "range": [1.0, 0.7, 0.6], "range_without_RPBE": [0.6, 0.4, 0.4]}}}, "in_rev-vdW-DF2": {"apart": {"cyclo[C(O)CCH2CHCHCHCHCH]*": "O to 1 Rh; C to 1 Rh (×6); C to 2 Rh", "H*": "H to 2 Rh", "cyclo[C(O)CCH2CHCHCCHCH]*": "O to 2 Rh; C to 1 Rh (×3); C to 2 Rh (×2)"}, "along_the_path": {"before": {"eV_against_the_top_on_the_structures_mesh": -0.17, "parting_C11–H12_Å": 1.17, "bonded": "O to 2 Rh; C to 1 Rh (×3); C to 2 Rh (×2); H to 1 Rh"}, "top": {"eV_against_the_top_on_the_structures_mesh": 0.0, "parting_C11–H12_Å": 1.52, "bonded": "O to 2 Rh; C to 1 Rh (×3); C to 2 Rh (×2); H to 1 Rh"}, "after": {"eV_against_the_top_on_the_structures_mesh": -0.71, "parting_C11–H12_Å": 2.8, "bonded": "O to 2 Rh; C to 1 Rh (×3); C to 2 Rh (×2); H to 2 Rh"}}, "at_the_top": {"bonds_to_the_slab_Å": {"O1–Rh(s)": [2.12, 2.15], "C2–Rh(s)": [2.27], "C3–Rh(s)": [2.0, 2.1], "C7–Rh(s)": [2.14], "C9–Rh(s)": [2.19], "C11–Rh(s)": [2.08, 2.12], "H12–Rh(s)": [1.63]}, "own_bonds_Å": {"O1–C2": 1.36, "C2–C3": 1.45, "C3–C4": 1.52, "C4–C7": 1.52, "C7–C9": 1.44, "C9–C11": 1.5, "C11–C13": 1.49, "C2–C15": 1.48, "C13–C15": 1.34}, "bader_charge_e": -0.81, "bader_charges_e": {"O1": -1.0, "C2": 0.51, "C3": -0.2, "C4": 0.05, "C7": -0.07, "C9": -0.12, "C11": -0.17, "C13": -0.01, "C15": -0.01}, "work_function_eV": {"clean": 5.37, "with_it": 4.48}, "d_band_centre_of_the_bonded_atoms_when_clean_eV": -1.69, "largest_move_of_a_slab_atom_Å": 0.22, "wavenumbers_cm-1": "769i 128 162 179 223 258 283 299 354 374 417 425 456 488 534 540 579 619 670 723 744 767 790 858 886 912 933 951 1022 1059 1128 1132 1150 1167 1237 1263 1289 1333 1356 1384 1574 1842 2864 2892 2895 3024 3037 3075", "structure_Å": "O1 0.00 0.00 1.62; C2 -1.22 -0.49 1.97; C3 -2.46 0.17 1.64; C4 -3.68 0.11 2.55; H5 -4.19 1.09 2.51; H6 -3.35 -0.03 3.60; C7 -4.71 -0.96 2.23; H8 -5.67 -0.81 2.73; C9 -4.36 -2.32 1.92; H10 -5.06 -3.10 2.26; C11 -2.93 -2.70 1.70; H12 -3.09 -4.21 1.61; C13 -2.04 -2.58 2.89; H14 -2.11 -3.35 3.67; C15 -1.19 -1.55 3.00; H16 -0.50 -1.44 3.84; Rh(s) 0.34 -1.37 0.04; Rh(s) 0.28 1.45 0.06; Rh(s) -2.36 -1.36 0.21; Rh(s) -2.44 1.39 0.05; Rh(s) -5.11 -1.26 0.15; Rh(s) -2.41 -4.05 0.13"}}, "run_times": ["a search for a fragment's poses with the learned potential PET-MAD (96 atoms): 849 s on 16 vCPUs (AMD EPYC).", "a search for a step's saddles with the learned potential PET-MAD (96 atoms): 1,302 s on 16 vCPUs (Intel Xeon).", "rev-vdW-DF2 search for a saddle and its ends in our DFT code, with the learned potential PET-MAD choosing the steps (96 atoms): 754 s on 16 vCPUs (AMD EPYC).", "rev-vdW-DF2 relaxation of a slab in our DFT code (80 atoms): 67 s on 16 vCPUs (Intel Xeon).", "rev-vdW-DF2 single point on a slab in our DFT code, with a search for lower electronic states, 3 runs (80 to 96 atoms): 36 to 568 s each on 16 vCPUs (AMD EPYC, Intel Xeon).", "r²SCAN+rVV10 single point on a slab in our DFT code, with a search for lower electronic states, 2 runs (80 to 96 atoms): 157 to 441 s each on 16 vCPUs (AMD EPYC, Intel Xeon).", "optB88-vdW single point on a slab in our DFT code, with a search for lower electronic states, 2 runs (80 to 96 atoms): 81 to 129 s each on 16 vCPUs (AMD EPYC, Intel Xeon).", "RPBE single point on a slab in our DFT code, with a search for lower electronic states, 2 runs (80 to 96 atoms): 153 to 180 s each on 16 vCPUs (Intel Xeon).", "searches for saddles and their ends with a learned potential, and not DFT (96 atoms): 23 s on one shared H100.", "rev-vdW-DF2 force constants of an adsorbate by finite differences in our DFT code, 3 runs (96 atoms): 904 to 1,075 s each on 16 vCPUs (AMD EPYC, Intel Xeon)."]}